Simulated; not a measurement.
{"formula": "HgAs", "space_group": "R-3m", "property": "band gap", "method": {"name": "HSE06, without phonons or spin–orbit coupling, but for the values that name the coupling", "program": "dft", "known_error": "In our tests on 27 semiconductors to which it gave under 1 eV, HSE06 missed the measured gap by 0.2 eV on average."}, "notes": ["HSE06's band edges were sought on its k-mesh, at points where the ground state's bands lie at or near their edges, and where its own levels pointed to a narrower gap. So a place that symmetry doesn't fix is usually taken from those bands, and is only rough.", "The change that spin–orbit coupling makes to the gap is from HSE06 made self-consistent with it.", "In our tests on 16 gaps under 4 eV, HSE06 with the coupling was 0.2 eV narrower than measured on average, and it can be 1 eV narrower in an ionic crystal.", "Coordinates of k are in the reciprocal axes of the conventional cell."], "structure": {"cell": {"a": 3.525, "c": 30.062}, "sites": [["Hg", "6c", 0, 0, 0.2109], ["As", "6c", 0, 0, 0.3565]], "relaxed_in": "r²SCAN+rVV10", "starting_structure": "a calculated one from the Alexandria database"}, "values": {"band_gap_eV": 0.49, "gap_type": "indirect", "valence_top_at": "zone-boundary point k = (0, 0, 1.5)", "conduction_bottom_at": "near k = (0.47, 0, 1.49)", "least_direct_gap_eV": 1.32, "least_direct_gap_at": "zone-boundary point k = (0, 0, 1.5)", "band_gap_with_spin_orbit_eV": 0.38, "least_direct_gap_with_spin_orbit_eV": 1.21}, "ground_state": {"method": "r²SCAN+rVV10", "program": "dft", "energy_above_hull_meV_per_atom": 35, "band_gap_eV": 0.39, "band_gap_with_spin_orbit_eV": 0.28, "magnetic_order": "none"}, "run_times": {"this_property": ["HSE06 single point with band energies, 2 runs (4 atoms): 8 s (49 k-points, bands at 2 k-points) and 11 s (169 k-points, bands at 9 k-points) on 16 vCPUs.", "HSE06+SOC single point with band energies (4 atoms, 49 k-points, bands at 2 k-points): 37 s on 16 vCPUs (Intel Xeon).", "Together these used 15 vCPU-minutes."]}}